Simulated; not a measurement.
{"material": "amorphous SiO₂/largely crystalline HfO₂ with an oxide layer of 75% Lu and 25% Pm", "family": "dipole layers between amorphous silica and largely crystalline hafnia", "design": {"dopant": "Pm", "codopant": "Lu", "share": 75}, "added_cations_1e14_per_cm2": {"Lu": 5.44, "Pm": 1.81}, "method": "Learned potentials made this structure. NEP89 quenched the two films, and PET-MAD relaxed them, and then, with every mass set to 25 u, melted the middle of the stack at 5000 K, held it at 3200 K for 4.5 ps, cooled it to 1400 K in 9 ps and then to 100 K, and relaxed it. r²SCAN in our DFT code at 500 eV (PAW, Γ point, dipole correction) then relaxed it for up to 12 steps, towards 0.12 eV/Å. Atoms tagged 0 stayed where the potentials put them, and those tagged 2 moved as one body. The undoped stacks' and crystalline oxides' values were calculated beforehand in our DFT code, with the same PAW files. A threshold shift is the vacuum step of a blank, which is the same stack with a layer of HfO₂, less this stack's. The learned potential is poor for open 4f shells, so it melted La in place of Pm, and only the DFT relaxation tells the two apart. There Pm is trivalent, with its 4f electrons held in the core, so their levels are left out of the gap.", "check_against_measurements": "This method missed its check: for six elements, differences between mean shifts were 0.32 V off, where 0.25 was allowed and predicting no change gives 0.44. That supports a large change's direction, and not its size. The other quantities are unchecked. No measured shift was compared for Lu. No measured shift was compared for Pm.", "limits": "There is no silicon channel, gate metal or fixed charge, and the layer was put at the interface by hand. The potentials have no explicit long-range electrostatics. PET-MAD's energies favour large dipoles more than r²SCAN's do, so it probably exaggerates differences between layers. The slab's free faces can set its gap. The melt's height is fixed by an assumed volume for each oxide, which the added thickness mostly repeats.", "note": "This is one small glass. Its step scatters from glass to glass by 0.6 to 1.2 V, depending on the layer, so only the mean of many is a prediction. A state's shares are as our DFT code divides it among the atoms, and another division would give other shares.", "caution": "Some of these results are doubtful; see the notes after them.", "zero_of_the_shifts": "The blank only adds HfO₂ to HfO₂, which should shift nothing, yet its vacuum step lies 0.26 ± 0.05 V from that of the stack with no layer, for an unknown cause. So the zero of these shifts is unsure by about that much, and those from the blank were mostly more negative than the measured ones.", "threshold_shift_of_all_cells_V": {"mean": -0.288, "standard_error": 0.068, "cells": 128, "mean_from_the_stack_with_no_layer": -0.024}, "r2SCAN": {"vacuum_step_hafnia_less_silica_eV": -0.647, "slab_gap_eV": 4.123, "highest_filled_state_shares": {"O": 0.94, "Si": 0.0, "Hf": 0.04, "Pm": 0.01, "Lu": 0.01}, "lowest_empty_state_shares": {"O": 0.5, "Si": 0.04, "Hf": 0.26, "Pm": 0.13, "Lu": 0.07}, "threshold_shift_V": -1.129, "largest_force_left_eV_per_angstrom": 0.879, "dopants": {"Lu": {"effective_coordination_number": 5.44, "oxygen_bond_angstrom": 2.235, "share_of_its_oxygens_on_Si": 0.57, "share_of_its_oxygens_on_Hf": 0.53}, "Pm": {"effective_coordination_number": 4.76, "oxygen_bond_angstrom": 2.334, "share_of_its_oxygens_on_Si": 0.5, "share_of_its_oxygens_on_Hf": 0.58}}, "Si_O_Si_bridges": 38, "oxygens_on_one_Si": 20, "O_O_bonds": 0}, "structure_from_the_learned_potentials": {"cell_angstrom": [10.5, 10.5, 30.0], "elements": "O O Si O Si Si Si O O O O Si O O O O O O O Si O Si O Si O Si Si O O Si O Si O O O O O Si O O Si O Si Si O O Si O O O O Si Si O O O Si O Si O O O O O O O O Si O Si Si O O O O O Hf O O Hf Hf Hf O O Hf O O O O O Hf O O Hf Hf Hf Hf O O O O O Hf O Hf O O O Hf O O O O O O O Hf Hf Hf Hf Hf O Hf Hf O O O O O O Hf O O Hf O O O Hf O O Hf O O O O O Pm Lu Lu Lu O O O O Lu Lu Pm O O O O Lu O O", "tags": "10101110010010010110101010010010010000111011101000000100111001110110001011212111111121122221121212111121122121122222111111212111111121111221111111111111111111111111", "positions_angstrom": [[3.488, 1.556, 10.396], [4.858, 1.587, 7.952], [4.98, 6.801, 9.848], [4.294, 5.002, 7.031], [3.261, 7.518, 13.564], [2.448, 9.866, 11.998], [2.582, 4.696, 13.308], [9.667, 4.363, 6.435], [8.791, 8.791, 8.578], [1.096, 9.772, 11.215], [9.619, 6.216, 8.098], [8.195, 3.984, 7.056], [4.516, 5.829, 11.016], [8.882, 0.385, 5.484], [7.023, 5.058, 6.7], [8.898, 2.802, 11.059], [2.601, 3.229, 6.219], [3.76, 9.418, 11.153], [6.534, 3.428, 10.652], [2.325, 1.642, 6.32], [0.781, 4.491, 19.94], [7.65, 1.052, 6.33], [7.294, 5.204, 13.29], [9.894, 7.629, 8.835], [8.862, 7.155, 12.692], [5.708, 5.776, 7.288], [1.197, 8.036, 6.559], [10.339, 5.016, 12.185], [0.794, 8.129, 8.156], [0.125, 5.529, 7.005], [5.857, 8.017, 10.542], [8.999, 10.402, 8.584], [2.305, 1.253, 7.923], [7.222, 7.242, 15.02], [0.942, 1.291, 5.577], [7.701, 0.554, 7.882], [5.988, 5.991, 8.875], [3.509, 1.893, 8.83], [8.878, 0.154, 10.236], [6.69, 0.478, 15.255], [8.13, 6.371, 13.99], [0.524, 9.231, 5.706], [10.232, 0.056, 14.692], [5.205, 8.899, 11.708], [4.771, 7.974, 13.038], [8.339, 3.732, 8.653], [2.124, 0.276, 16.69], [3.242, 3.494, 8.839], [4.696, 9.592, 7.396], [5.389, 7.23, 6.626], [7.774, 2.646, 6.277], [4.857, 0.524, 6.695], [4.173, 8.086, 7.304], [8.278, 5.443, 10.621], [3.883, 7.493, 8.797], [3.593, 0.827, 5.711], [8.036, 3.887, 10.214], [6.75, 4.64, 18.596], [9.452, 6.139, 11.5], [1.544, 5.079, 7.665], [6.196, 0.616, 5.796], [2.404, 8.881, 13.316], [9.134, 5.75, 15.173], [10.003, 7.384, 10.485], [0.556, 6.672, 5.938], [6.127, 10.101, 12.252], [1.146, 10.324, 15.468], [10.387, 0.167, 6.064], [2.803, 8.039, 6.443], [2.924, 4.26, 7.434], [3.464, 2.117, 11.93], [10.269, 0.291, 7.674], [5.158, 2.852, 20.937], [8.557, 0.956, 21.634], [6.099, 4.593, 22.692], [5.458, 9.095, 16.606], [1.824, 6.339, 23.669], [5.018, 6.373, 21.274], [7.649, 1.883, 17.748], [1.785, 6.265, 19.705], [7.442, 5.612, 16.739], [3.836, 7.74, 17.081], [4.91, 7.967, 18.946], [8.591, 8.053, 21.656], [9.51, 1.09, 23.447], [9.22, 4.721, 17.63], [7.41, 9.702, 20.131], [6.098, 1.092, 22.7], [8.296, 2.84, 23.794], [3.154, 8.091, 23.631], [6.987, 6.345, 22.074], [3.409, 7.388, 15.162], [1.569, 3.801, 17.182], [1.825, 9.836, 23.673], [3.962, 8.157, 21.775], [6.988, 2.842, 22.075], [0.094, 4.47, 16.058], [8.294, 6.335, 23.79], [2.535, 6.422, 17.813], [7.644, 2.667, 20.123], [2.832, 1.054, 20.04], [10.399, 6.961, 19.438], [9.511, 4.591, 23.434], [6.707, 3.824, 15.983], [6.014, 2.644, 18.742], [3.15, 1.089, 23.62], [0.073, 2.833, 22.731], [3.634, 4.975, 19.778], [6.988, 9.843, 22.078], [8.568, 4.606, 21.571], [2.553, 6.253, 21.772], [8.293, 9.837, 23.8], [0.072, 6.338, 22.734], [0.072, 9.836, 22.742], [6.097, 8.092, 22.701], [0.785, 4.586, 24.507], [4.046, 4.542, 21.814], [3.996, 1.089, 21.747], [6.078, 9.568, 18.519], [9.326, 4.108, 19.617], [7.801, 2.135, 15.607], [7.812, 2.25, 13.478], [9.51, 8.091, 23.443], [8.778, 8.055, 19.481], [3.152, 4.592, 23.619], [9.481, 9.186, 14.196], [4.192, 3.077, 18.052], [2.543, 9.868, 21.812], [8.095, 9.787, 17.951], [9.204, 0.567, 15.826], [5.424, 6.02, 19.219], [4.988, 9.825, 21.225], [0.784, 1.091, 24.516], [8.742, 0.86, 19.393], [5.376, 0.772, 18.901], [7.912, 7.328, 17.711], [7.223, 6.673, 20.09], [1.823, 2.838, 23.667], [0.783, 8.085, 24.514], [5.241, 6.107, 17.107], [1.759, 9.958, 19.557], [10.124, 2.316, 19.352], [10.221, 9.857, 19.62], [2.73, 2.906, 21.82], [2.494, 6.276, 12.862], [1.542, 4.455, 14.532], [4.71, 10.415, 14.593], [7.047, 1.551, 11.68], [7.872, 9.191, 15.879], [9.715, 9.496, 11.912], [1.419, 0.97, 17.957], [2.604, 9.391, 17.54], [3.366, 1.036, 16.004], [9.674, 3.031, 15.202], [9.803, 3.012, 12.968], [2.05, 2.844, 19.07], [3.73, 4.283, 16.278], [2.853, 0.813, 12.722], [4.975, 2.348, 12.447], [2.499, 3.44, 12.206], [4.095, 4.572, 13.901], [5.598, 4.564, 12.298], [2.555, 8.158, 20.053], [10.353, 0.864, 13.264]]}, "structure_after_r2SCAN": {"cell_angstrom": [10.5, 10.5, 30.0], "elements": "O O Si O Si Si Si O O O O Si O O O O O O O Si O Si O Si O Si Si O O Si O Si O O O O O Si O O Si O Si Si O O Si O O O O Si Si O O O Si O Si O O O O O O O O Si O Si Si O O O O O Hf O O Hf Hf Hf O O Hf O O O O O Hf O O Hf Hf Hf Hf O O O O O Hf O Hf O O O Hf O O O O O O O Hf Hf Hf Hf Hf O Hf Hf O O O O O O Hf O O Hf O O O Hf O O Hf O O O O O Pm Lu Lu Lu O O O O Lu Lu Pm O O O O Lu O O", "tags": "10101110010010010110101010010010010000111011101000000100111001110110001011212111111121122221121212111121122121122222111111212111111121111221111111111111111111111111", "positions_angstrom": [[3.556, 1.618, 10.395], [4.858, 1.587, 7.952], [4.975, 6.791, 9.853], [4.294, 5.002, 7.031], [3.018, 7.722, 13.357], [2.355, 10.004, 11.682], [2.582, 4.843, 13.191], [9.667, 4.363, 6.435], [8.791, 8.791, 8.578], [1.05, 10.1, 10.834], [9.619, 6.216, 8.098], [8.195, 3.984, 7.056], [4.541, 5.789, 11.004], [8.882, 0.385, 5.484], [7.023, 5.058, 6.7], [9.056, 2.882, 10.936], [2.601, 3.229, 6.219], [3.674, 9.506, 10.879], [6.617, 3.423, 10.675], [2.325, 1.642, 6.32], [0.722, 5.038, 19.755], [7.65, 1.052, 6.33], [7.245, 5.389, 13.224], [9.894, 7.629, 8.835], [8.84, 7.309, 12.53], [5.708, 5.776, 7.288], [1.197, 8.036, 6.559], [10.382, 5.142, 12.139], [0.794, 8.129, 8.156], [0.125, 5.529, 7.005], [5.804, 8.033, 10.566], [8.999, 10.402, 8.584], [2.305, 1.253, 7.923], [7.121, 7.512, 14.764], [0.942, 1.291, 5.577], [7.701, 0.554, 7.882], [5.988, 5.991, 8.875], [3.509, 1.893, 8.83], [8.804, 0.182, 10.234], [6.742, 0.792, 14.98], [8.07, 6.607, 13.822], [0.524, 9.231, 5.706], [10.261, 0.172, 14.524], [5.081, 9.05, 11.578], [4.526, 8.313, 12.964], [8.339, 3.732, 8.653], [2.154, 0.739, 16.413], [3.242, 3.494, 8.839], [4.696, 9.592, 7.396], [5.389, 7.23, 6.626], [7.774, 2.646, 6.277], [4.857, 0.524, 6.695], [4.173, 8.086, 7.304], [8.304, 5.513, 10.571], [3.883, 7.493, 8.797], [3.593, 0.827, 5.711], [8.091, 3.946, 10.202], [6.688, 5.238, 18.41], [9.472, 6.221, 11.442], [1.544, 5.079, 7.665], [6.196, 0.616, 5.796], [2.026, 8.911, 12.858], [9.088, 6.05, 14.997], [10.099, 7.421, 10.45], [0.556, 6.672, 5.938], [6.009, 10.258, 12.082], [1.202, 10.575, 15.252], [10.387, 0.167, 6.064], [2.803, 8.039, 6.443], [2.924, 4.26, 7.434], [3.443, 2.176, 11.918], [10.269, 0.291, 7.674], [5.018, 3.404, 20.778], [8.454, 1.537, 21.343], [5.99, 5.154, 22.382], [5.382, 9.518, 16.301], [1.715, 6.9, 23.359], [4.896, 6.907, 20.983], [7.868, 2.196, 17.471], [1.678, 6.815, 19.453], [7.394, 6.025, 16.55], [3.786, 8.256, 16.771], [4.79, 8.473, 18.636], [8.498, 8.602, 21.341], [9.4, 1.651, 23.137], [9.152, 5.032, 17.422], [7.33, 10.309, 19.847], [5.988, 1.653, 22.389], [8.186, 3.401, 23.483], [3.045, 8.652, 23.32], [6.878, 6.906, 21.764], [3.103, 7.641, 14.958], [1.495, 4.413, 17.085], [1.715, 10.397, 23.362], [3.847, 8.712, 21.466], [6.879, 3.402, 21.764], [0.009, 4.792, 15.867], [8.184, 6.896, 23.479], [2.562, 6.918, 17.602], [7.51, 3.187, 19.757], [2.836, 1.561, 19.721], [10.306, 7.482, 19.132], [9.402, 5.152, 23.124], [6.694, 3.963, 16.042], [6.136, 3.226, 18.074], [3.041, 1.649, 23.31], [-0.036, 3.393, 22.42], [3.479, 5.456, 19.536], [6.878, 10.403, 21.767], [8.44, 5.158, 21.263], [2.445, 6.844, 21.481], [8.184, 10.397, 23.49], [-0.037, 6.899, 22.423], [-0.038, 10.397, 22.432], [5.988, 8.653, 22.391], [0.675, 5.146, 24.196], [3.957, 5.072, 21.54], [3.925, 1.66, 21.456], [5.933, 10.137, 18.308], [9.314, 4.566, 19.409], [7.896, 2.364, 15.376], [7.913, 2.501, 13.282], [9.4, 8.652, 23.132], [8.677, 8.566, 19.15], [3.043, 5.153, 23.308], [9.54, 9.272, 14.09], [4.197, 3.7, 17.758], [2.459, 10.419, 21.515], [7.919, 10.072, 17.701], [9.223, 0.747, 15.606], [5.241, 6.53, 18.934], [4.909, 10.372, 20.817], [0.675, 1.652, 24.206], [8.722, 1.36, 19.162], [5.367, 1.409, 18.41], [8.032, 7.647, 17.331], [7.044, 7.333, 19.771], [1.714, 3.398, 23.357], [0.674, 8.646, 24.204], [5.187, 6.58, 16.804], [1.699, 10.511, 19.257], [10.14, 2.786, 19.238], [10.156, 10.351, 19.284], [2.579, 3.444, 21.495], [2.465, 6.381, 12.649], [1.53, 4.69, 14.409], [4.759, 10.839, 14.32], [7.255, 1.542, 11.551], [7.793, 9.421, 15.683], [9.841, 9.502, 11.825], [1.423, 1.514, 17.617], [2.626, 9.897, 17.327], [3.37, 1.436, 15.641], [9.747, 3.253, 15.02], [9.983, 3.101, 12.822], [2.1, 3.422, 18.915], [3.502, 4.944, 16.13], [2.813, 0.826, 12.608], [4.92, 2.356, 12.547], [2.485, 3.502, 12.175], [4.069, 4.746, 13.844], [5.62, 4.545, 12.311], [2.453, 8.707, 19.767], [10.349, 0.913, 13.055]]}, "notes_on_the_results": {"known_limit": "Where our DFT code holds a lanthanide's 4f shell in the core, it uses pslibrary's PAW files with an added f projector. That projector was set by agreement with VASP, so a repeat in VASP isn't wholly independent. "}, "run_times": ["melt and quench of 2 cells with the learned potential PET-MAD, 64 runs (164 atoms): 2,552 to 5,030 s each on 4 vCPUs (AMD EPYC, Intel Xeon).", "r²SCAN relaxation in our DFT code, 128 runs (164 atoms): 147 to 1,136 s each on 16 vCPUs (AMD EPYC, Intel Xeon).", "HSE06 single point in our DFT code, 4 runs (164 atoms): 464 to 1,301 s each on 16 vCPUs (AMD EPYC, Intel Xeon)."]}